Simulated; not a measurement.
{"reaction": "Ta(NtBu)(NEt2)3 → Ta(NtBu)H(NEt2)2 + EtN=CHMe", "what": "β-Hydride elimination from NEt2 in (tert-butylimido)tris(diethylamido)tantalum (TBTDET), in the gas", "ligands": {"NtBu": "tert-butylimido", "NEt2": "diethylamido"}, "about": "Each species is calculated as one uncharged molecule in vacuum, in its lowest form found, whatever its form in a real solid, liquid or vapour. Molecules are chosen to fill series, and some have never been made.", "series": ["β-Hydride elimination from X in Ta(NtBu)X3, in the gas"], "method": {"program": "The DFT code, in Gaussian basis sets, with all electrons and scalar relativity (X2C).", "structures": "Shapes, conformers and spins were searched with the learned potential OrbMol-v2. The lowest few of each spin were then relaxed in PBE0-D3(BJ), which also gave the harmonic vibrations. That used x2c-TZVPPall on C and H, and the energies' basis on other atoms.", "energies": "Single points on those structures, each with a search for lower electronic states, in x2c-TZVPPall (quadruple zeta from K on) with added diffuse functions, and with no counterpoise correction. Open shells are unrestricted, and so is a singlet where that lowers it. Each species has the spin that is lowest in ωB97M-V, which is the main method. ωB97M(2) is a double hybrid.", "thermal_terms": "An ideal gas at 1 bar, of rigid rotors with PBE0-D3(BJ)'s unscaled harmonic vibrations. The entropy of modes under about 100 cm⁻¹ is damped by Grimme's formula. Only one conformer counts, so entropies and free energies of floppy molecules are rough. All the methods share these terms, and the spin–orbit shift.", "charges_and_bond_orders": "Intrinsic charges and spin populations come from the DFT code's own form of intrinsic atomic orbitals, and bond orders are Wiberg–Mayer indices in similar orbitals.", "spin_orbit_coupling": "Its shift is that of self-consistent two-component PBE0, in a triple-zeta basis with spin–orbit core potentials on heavy atoms. A light degenerate radical has its first-order lowering instead, and a free F, Cl or Br atom has its hydride's shift plus that lowering (an atom's from the DFT code's built-in PBE atom)."}, "check_against_measurements": "This kind of step is unchecked, as the check had no such case. On 16 measured enthalpies of reductive elimination (of H2, CH4, SiH4 or a halogen, mostly from groups 13 and 14), ωB97M-V is off by a mean of 11 kJ/mol (3.7%), and passes the marks that were set beforehand.", "check_of_the_search": "Of 139 random reactions that were searched again, with 2.5 times the effort and other random starts, 0 of 263 species and 2 of 32 saddles came out over 4 kJ/mol lower. The largest fall in a barrier was 41 kJ/mol (13%). The reaction enthalpies moved by a mean of 0.1 kJ/mol (0.04%). That leaves out 1 whose repeat hadn't ended.", "products_less_reactants": {"enthalpy_at_298_K_kJ_per_mol": {"ωB97M-V": 162.8, "PBE0-D3(BJ)": 172.4, "r²SCAN-D4": 163.8, "ωB97M(2)": 166.4}, "agreement": "The 4 values agree on its sign. They span 10 kJ/mol, or 6% of ωB97M-V's.", "its_parts_kJ_per_mol": {"ωB97M-V electronic energy": 181.0, "spin–orbit shift": -0.1, "PBE0-D3(BJ) zero-point energy": -17.7, "heating to 298 K": -0.3}, "PBE0-D3(BJ)_entropy_at_298_K_J_per_mol_K": 196, "ωB97M-V_Gibbs_energy_at_1_bar_kJ_per_mol": {"298 K": 104, "500 K": 61, "700 K": 17}, "D3(BJ)_dispersion's_part_of_PBE0's_value_kJ_per_mol": 34.1}, "barrier": {"path": "One step, in the reactant's spin, in which a hydrogen moves from the ligand's β carbon to the centre, through a four-membered ring. No other mechanism was searched, and one may be faster.", "search": "It's the lowest found in 48 tries with the learned potential OrbMol-v2, refined in PBE0-D3(BJ). It was followed downhill to both sides in PBE0-D3(BJ) too. ", "check_against_measurements": "This reaction counts as unchecked, as the check had too few cases like it. A check on 9 measured activation energies (of β-hydride elimination from alkyls of B, Al and Ga, and of the decay of SiH4, Si2H6 and GeH4) missed its marks, as only 5 gave a saddle in PBE0. With ωB97M-V added for such saddles, 9 of the same cases give one, and ωB97M-V is off by a mean of 10 kJ/mol (6.3%), and most on Si2H6, whose saddle lies under its products. Its changes between like molecules are 83% off, and too few are clear for a verdict.", "from_the_separate_reactants_to_the_saddle_without_tunnelling": {"enthalpy_at_298_K_kJ_per_mol": {"ωB97M-V": 166.2, "PBE0-D3(BJ)": 174.1, "r²SCAN-D4": 163.2, "ωB97M(2)": 167.3}, "agreement": "The 4 values agree on its sign. They span 11 kJ/mol, or 7% of ωB97M-V's.", "its_parts_kJ_per_mol": {"ωB97M-V electronic energy": 181.2, "spin–orbit shift": 0.2, "PBE0-D3(BJ) zero-point energy": -12.9, "heating to 298 K": -2.2}, "PBE0-D3(BJ)_entropy_at_298_K_J_per_mol_K": -21, "ωB97M-V_Gibbs_energy_at_1_bar_kJ_per_mol": {"298 K": 172, "500 K": 175, "700 K": 176}, "D3(BJ)_dispersion's_part_of_PBE0's_value_kJ_per_mol": -7.2}, "saddle_in_PBE0-D3(BJ)": {"imaginary_wavenumber_cm⁻¹": 94, "breaking": [{"bond": "C–H", "length_Å": 2.015, "order": 0.13}, {"bond": "Ta–N", "length_Å": 2.397, "order": 0.3}], "forming": [{"bond": "Ta–H", "length_Å": 1.839, "order": 0.61}], "moving_hydrogen's_intrinsic_charge_e": -0.29, "centre's_intrinsic_charge_e": 1.25, "atoms_Å": "Ta 0.000 0.000 0.000; C 2.020 3.434 0.460; C 0.974 2.732 1.328; C 1.609 2.302 2.651; C -0.177 3.696 1.613; N 0.484 1.584 0.628; H 2.854 2.762 0.253; H 2.406 4.327 0.958; H 1.579 3.727 -0.494; H 2.005 3.165 3.190; H 2.427 1.602 2.473; H 0.871 1.808 3.285; H -0.946 3.207 2.212; H -0.631 4.037 0.680; H 0.180 4.574 2.157; C 3.610 0.006 -1.304; C 3.076 -0.463 0.040; N 1.722 -0.972 -0.030; C 1.636 -2.366 -0.436; C 1.895 -3.342 0.700; H 2.989 0.817 -1.688; H 3.603 -0.801 -2.040; H 4.638 0.365 -1.210; H 3.094 0.369 0.744; H 3.740 -1.234 0.451; H 2.325 -2.558 -1.268; H 0.635 -2.567 -0.841; H 2.880 -3.180 1.143; H 1.853 -4.374 0.344; H 1.145 -3.212 1.481; C -1.188 -0.329 3.692; C -0.428 -1.189 2.693; N -0.977 -1.175 1.351; C -2.244 -1.865 1.237; C -2.275 -2.858 0.088; H -0.738 -0.393 4.686; H -2.231 -0.643 3.774; H -1.175 0.716 3.376; H -0.391 -2.225 3.068; H 0.613 -0.852 2.651; H -2.437 -2.410 2.169; H -3.075 -1.160 1.113; H -1.490 -3.608 0.202; H -3.239 -3.371 0.037; H -2.128 -2.353 -0.869; C -3.326 1.733 0.958; C -2.720 1.768 -0.426; N -2.214 0.452 -0.800; C -1.861 0.262 -2.027; C -1.973 1.236 -3.149; H -3.655 2.729 1.257; H -2.593 1.378 1.683; H -4.185 1.062 0.989; H -1.905 2.500 -0.458; H -3.474 2.089 -1.153; H 0.143 0.264 -1.815; H -1.645 -0.765 -2.316; H -1.353 0.924 -3.987; H -3.014 1.270 -3.485; H -1.685 2.240 -2.842"}}, "rates": {"method": "Transition-state theory for this one path, with no tunnelling or recrossing. It's capped where the step or its reverse would outrun the collisions of hard spheres 5 Å across. It's the forward rate alone, in the high-pressure limit, so a small molecule at a reactor's pressure can be far slower, and a surface far faster. The rates aren't checked against measurements, and an error of 10 kJ/mol changes one 8-fold at 300 °C. The methods share their entropies, whose error can be tenfold too, and isn't in the spread.", "200 °C": {"log10_of_the_rate_per_s": {"ωB97M-V": -6.3, "PBE0-D3(BJ)": -7.1, "r²SCAN-D4": -5.9, "ωB97M(2)": -6.4}, "spread_across_methods_in_powers_of_ten": 1.2, "in_ωB97M-V": {"set_by": "the saddle", "ΔH_kJ_per_mol": 166, "log10_of_the_prefactor_of_exp(−ΔH/RT)_per_s": 12.0}}, "300 °C": {"log10_of_the_rate_per_s": {"ωB97M-V": -2.9, "PBE0-D3(BJ)": -3.6, "r²SCAN-D4": -2.6, "ωB97M(2)": -3.0}, "spread_across_methods_in_powers_of_ten": 1.0, "in_ωB97M-V": {"set_by": "the saddle", "ΔH_kJ_per_mol": 166, "log10_of_the_prefactor_of_exp(−ΔH/RT)_per_s": 12.2}}, "400 °C": {"log10_of_the_rate_per_s": {"ωB97M-V": -0.5, "PBE0-D3(BJ)": -1.1, "r²SCAN-D4": -0.3, "ωB97M(2)": -0.6}, "spread_across_methods_in_powers_of_ten": 0.8, "in_ωB97M-V": {"set_by": "the saddle", "ΔH_kJ_per_mol": 166, "log10_of_the_prefactor_of_exp(−ΔH/RT)_per_s": 12.3}}}, "species": [{"species": "Ta(NtBu)(NEt2)3", "name": "(tert-butylimido)tris(diethylamido)tantalum (TBTDET)", "formula": "C16H39N4Ta", "spin": "singlet", "starts_relaxed": {"by the learned potential": 68, "by DFT, until clearly higher": 2}, "in_PBE0-D3(BJ)": {"bonds_to_the_centre": [{"ligand": "NtBu", "count": 1, "distances_Å": {"Ta–N": 1.771}, "bond_order": 2.03, "relaxed_force_constant_N_per_m": 733, "ligand's_intrinsic_charge_e": -0.42}, {"ligand": "NEt2", "count": 2, "distances_Å": {"Ta–N": 1.992}, "bond_order": 0.95, "relaxed_force_constant_N_per_m": 332, "ligand's_intrinsic_charge_e": -0.3}, {"ligand": "NEt2", "count": 1, "distances_Å": {"Ta–N": 2.004}, "bond_order": 0.91, "relaxed_force_constant_N_per_m": 311, "ligand's_intrinsic_charge_e": -0.33}], "angles_degrees": {"N–Ta–N": [108, 110, 111]}, "centre's_charge_e": {"intrinsic": 1.37, "Bader": 2.55}, "dipole_moment_D": 1.63, "highest_filled_level_eV": -5.66, "orbital_gap_eV": 5.39, "zero_point_energy_kJ_per_mol": 1424.6, "entropy_at_298_K_J_per_mol_K": 795, "strongest_harmonic_infrared_bands_[cm⁻¹,km/mol]": [[1344, 386], [2990, 181], [3048, 213], [3124, 280], [3131, 226]], "atoms_Å": "Ta 0.000 0.000 0.000; C 0.859 3.814 0.607; C 1.082 2.603 1.514; C 2.575 2.450 1.807; C 0.326 2.798 2.829; N 0.607 1.427 0.855; H 1.384 3.675 -0.340; H 1.225 4.729 1.078; H -0.203 3.936 0.391; H 2.962 3.328 2.331; H 3.136 2.329 0.879; H 2.749 1.569 2.427; H 0.470 1.935 3.481; H -0.743 2.910 2.643; H 0.680 3.690 3.352; C 3.191 -0.200 -2.725; C 2.830 -0.259 -1.249; N 1.523 -0.829 -0.982; C 1.363 -2.220 -1.364; C 2.277 -3.186 -0.627; H 2.442 0.367 -3.283; H 3.264 -1.193 -3.172; H 4.158 0.290 -2.857; H 2.834 0.750 -0.838; H 3.611 -0.812 -0.710; H 1.492 -2.342 -2.449; H 0.325 -2.518 -1.166; H 3.327 -3.011 -0.868; H 2.044 -4.217 -0.901; H 2.152 -3.075 0.452; C -1.824 -0.484 3.474; C -0.622 -1.138 2.808; N -0.742 -1.251 1.367; C -1.680 -2.260 0.907; C -1.244 -3.695 1.169; H -1.672 -0.410 4.553; H -2.741 -1.053 3.310; H -1.972 0.521 3.077; H -0.449 -2.126 3.254; H 0.269 -0.548 3.024; H -2.673 -2.095 1.346; H -1.831 -2.130 -0.173; H -1.163 -3.902 2.236; H -1.971 -4.396 0.753; H -0.272 -3.895 0.715; C -2.804 2.047 0.117; C -2.285 1.721 -1.269; N -1.440 0.540 -1.285; C -1.562 -0.240 -2.501; C -1.001 0.442 -3.739; H -3.430 2.942 0.095; H -1.976 2.226 0.805; H -3.396 1.218 0.511; H -1.758 2.595 -1.674; H -3.140 1.544 -1.934; H -1.044 -1.199 -2.372; H -2.619 -0.495 -2.668; H -1.112 -0.195 -4.620; H -1.518 1.382 -3.938; H 0.059 0.660 -3.599"}}, {"species": "Ta(NtBu)H(NEt2)2", "name": "(tert-butylimido)bis(diethylamido)hydridotantalum", "formula": "C12H30N3Ta", "spin": "singlet", "starts_relaxed": {"by the learned potential": 48, "by DFT, until clearly higher": 2}, "in_PBE0-D3(BJ)": {"bonds_to_the_centre": [{"ligand": "NtBu", "count": 1, "distances_Å": {"Ta–N": 1.767}, "bond_order": 2.05, "relaxed_force_constant_N_per_m": 743, "ligand's_intrinsic_charge_e": -0.4}, {"ligand": "H", "count": 1, "distances_Å": {"Ta–H": 1.792}, "bond_order": 0.78, "relaxed_force_constant_N_per_m": 184, "ligand's_intrinsic_charge_e": -0.33}, {"ligand": "NEt2", "count": 1, "distances_Å": {"Ta–N": 1.982}, "bond_order": 1.01, "relaxed_force_constant_N_per_m": 348, "ligand's_intrinsic_charge_e": -0.27}, {"ligand": "NEt2", "count": 1, "distances_Å": {"Ta–N": 1.971}, "bond_order": 1.01, "relaxed_force_constant_N_per_m": 349, "ligand's_intrinsic_charge_e": -0.24}], "angles_degrees": {"H–Ta–N": [103, 106, 107], "N–Ta–N": [109, 113, 117]}, "centre's_charge_e": {"intrinsic": 1.24, "Bader": 2.41}, "dipole_moment_D": 2.87, "highest_filled_level_eV": -6.24, "orbital_gap_eV": 5.92, "zero_point_energy_kJ_per_mol": 1078.9, "entropy_at_298_K_J_per_mol_K": 661, "strongest_harmonic_infrared_bands_[cm⁻¹,km/mol]": [[1344, 340], [1801, 193], [3021, 105], [3044, 104], [3129, 213]], "atoms_Å": "Ta 0.000 0.000 0.000; C -3.448 -0.355 -1.843; C -2.343 -1.397 -1.665; C -2.903 -2.612 -0.927; C -1.818 -1.824 -3.036; N -1.268 -0.827 -0.911; H -3.847 -0.055 -0.872; H -3.052 0.531 -2.342; H -4.269 -0.756 -2.442; H -3.265 -2.324 0.062; H -2.131 -3.372 -0.800; H -3.734 -3.052 -1.484; H -1.405 -0.964 -3.564; H -2.618 -2.258 -3.642; H -1.027 -2.567 -2.925; H 0.609 1.219 -1.164; C -3.126 0.432 2.194; C -2.223 1.427 1.485; N -0.821 1.029 1.482; C -0.133 1.344 2.726; C 0.343 2.786 2.802; H -3.078 -0.535 1.690; H -2.830 0.288 3.235; H -4.162 0.777 2.186; H -2.557 1.546 0.453; H -2.318 2.416 1.950; H -0.791 1.126 3.576; H 0.724 0.675 2.847; H -0.487 3.485 2.689; H 1.061 2.995 2.006; H 0.822 2.987 3.763; C 3.829 -0.235 0.210; C 2.539 -0.288 1.010; N 1.517 -1.169 0.466; C 1.880 -2.566 0.456; C 0.735 -3.466 0.055; H 3.620 0.044 -0.824; H 4.339 -1.199 0.212; H 4.511 0.502 0.639; H 2.753 -0.552 2.057; H 2.137 0.744 1.044; H 2.723 -2.732 -0.225; H 2.237 -2.846 1.459; H -0.108 -3.355 0.739; H 0.382 -3.217 -0.946; H 1.056 -4.509 0.063"}}, {"species": "EtN=CHMe", "name": "N-ethylethanimine", "formula": "C4H9N", "smiles": "CC=NCC", "spin": "singlet"}], "run_times": ["search over shapes, conformers and spins, with the learned potential OrbMol-v2, 3 runs (14 to 60 atoms): 39 to 1,004 s each on 4 vCPUs (AMD EPYC, Intel Xeon).", "PBE0-D3(BJ) relaxations and vibrations, in the DFT code (60 atoms): 1,046 s on 32 vCPUs (AMD EPYC).", "single points in four functionals, with PBE0's charges and bond orders, in the DFT code, 2 runs (60 atoms): 300 to 303 s each on 32 vCPUs (AMD EPYC).", "PBE0-D3(BJ) relaxations and vibrations, in the DFT code (46 atoms): 813 s on 16 vCPUs (AMD EPYC).", "single points in four functionals, with PBE0's charges and bond orders, in the DFT code (46 atoms): 293 s on 16 vCPUs (AMD EPYC).", "PBE0-D3(BJ) relaxations and vibrations, in the DFT code (14 atoms): 23 s on 4 vCPUs (AMD EPYC).", "single points in four functionals, with PBE0's charges and bond orders, in the DFT code (14 atoms): 47 s on 4 vCPUs (AMD EPYC).", "PBE0 single points without and with spin–orbit coupling, in the DFT code, 2 runs (60 atoms): 24 to 28 s each on 32 vCPUs (AMD EPYC).", "PBE0 single points without and with spin–orbit coupling, in the DFT code (46 atoms): 24 s on 16 vCPUs (AMD EPYC).", "PBE0 single points without and with spin–orbit coupling, in the DFT code (14 atoms): 5 s on 4 vCPUs (AMD EPYC).", "search for the saddle point, with the learned potential OrbMol-v2 (60 atoms): 2,260 s on 4 vCPUs (Intel Xeon).", "PBE0-D3(BJ) saddle search and vibrations, in the DFT code (60 atoms): 1,241 s on 32 vCPUs (AMD EPYC)."]}